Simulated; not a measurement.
{"formula": "BaCaAg17", "space_group": "R3m", "property": "electric field gradients and quadrupole couplings", "method": {"name": "r²SCAN", "program": "dft", "known_error": "In our tests on 74 crystals, 83 quadrupole couplings of various elements lay typically 10% from the measured ones, and within 25% four times in five, though small ones can be far off."}, "notes": ["The gradients are for atoms at rest. Vzz is the tensor's principal value of largest size. A coupling is the size of eQVzz/h, for the isotope's tabulated quadrupole moment Q (Stone, IAEA, INDC(NDS)-0833, 2021). A site's number counts its element's sites in the structure's order."], "caution": "Some of these results are doubtful; see the notes after them.", "structure": {"cell": {"a": 9.663, "c": 14.147}, "sites": [["Ba", "3a", 0, 0, 0.0005], ["Ca", "3a", 0, 0, 0.3201], ["Ag", "3a", 0, 0, 0.5561], ["Ag", "3a", 0, 0, 0.7523], ["Ag", "9b", 0.1675, 0.8325, 0.4923], ["Ag", "9b", 0.1695, 0.8305, 0.1455], ["Ag", "9b", 0.169, 0.831, 0.8392], ["Ag", "18c", 0.0371, 0.3672, 0.3252]], "relaxed_in": "r²SCAN", "starting_structure": "a calculated one from the Alexandria database"}, "values": {"sites": {"Ba": {"Vzz_1e21_V_per_m2": 2.42, "asymmetry": 0.0, "Vzz_axis": "along c (towards a neighbouring Ag)", "isotope": "137Ba", "quadrupole_coupling_size_MHz": 13.8, "highest_NQR_line_MHz": 6.91}, "Ca": {"Vzz_1e21_V_per_m2": 0.6, "asymmetry": 0.0, "isotope": "43Ca", "quadrupole_coupling_size_MHz": 0.596, "highest_NQR_line_MHz": 0.128}, "Ag1": {"Vzz_1e21_V_per_m2": 3.23, "asymmetry": 0.0}, "Ag2": {"Vzz_1e21_V_per_m2": 4.09, "asymmetry": 0.0}, "Ag3": {"Vzz_1e21_V_per_m2": 5.68, "asymmetry": 0.74}, "Ag4": {"Vzz_1e21_V_per_m2": -7.47, "asymmetry": 0.5}, "Ag5": {"Vzz_1e21_V_per_m2": -8.69, "asymmetry": 0.81}, "Ag6": {"Vzz_1e21_V_per_m2": -6.8, "asymmetry": 0.47}}}, "ground_state": {"method": "r²SCAN", "program": "dft", "energy_above_hull_meV_per_atom": 13, "magnetic_order": "none"}, "notes_on_the_results": {"notes": ["At Ca, Ag1, Ag2, Ag3, Ag4, Ag5 and Ag6, a coarser mesh of k-points may change the gradient by up to a quarter, or by 0.04 × 10²¹ V/m² where it is small.", "Where the asymmetry is near 1, Vzz's sign and axis say little."]}, "run_times": {"this_property": ["r²SCAN single point with electric field gradients, 2 runs (19 atoms): 13 s (256 k-points) and 1.8 min (9×9×9 k-mesh) on 16 vCPUs."]}}